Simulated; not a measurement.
{"material": "amorphous SiO₂/largely crystalline HfO₂ with an oxide layer of La", "family": "dipole layers between amorphous silica and largely crystalline hafnia", "design": {"dopant": "La", "codopant": null, "share": 50}, "added_cations_1e14_per_cm2": {"La": 7.26}, "method": "Learned potentials made this structure. NEP89 quenched the two films, and PET-MAD relaxed them, and then, with every mass set to 25 u, melted the middle of the stack at 5000 K, held it at 3200 K for 4.5 ps, cooled it to 1400 K in 9 ps and then to 100 K, and relaxed it. r²SCAN at 500 eV (PAW, Γ point, dipole correction) then relaxed it for up to 12 steps, towards 0.12 eV/Å. Atoms tagged 0 stayed where the potentials put them, and those tagged 2 moved as one body. The undoped stacks' and crystalline oxides' values were calculated beforehand in the DFT code, with the same PAW files. A threshold shift is the vacuum step of a blank, which is the same stack with a layer of HfO₂, less this stack's.", "check_against_measurements": "This method missed its check: for six elements, differences between mean shifts were 0.32 V off, where 0.25 was allowed and predicting no change gives 0.44. That supports a large change's direction, and not its size. The other quantities are unchecked.", "limits": "There is no silicon channel, gate metal or fixed charge, and the layer was put at the interface by hand. The potentials have no explicit long-range electrostatics. PET-MAD's energies favour large dipoles more than r²SCAN's do, so it probably exaggerates differences between layers. The slab's free faces can set its gap. The melt's height is fixed by an assumed volume for each oxide, which the added thickness mostly repeats.", "note": "This is one small glass. Its step scatters from glass to glass by 0.6 to 1.2 V, depending on the layer, so only the mean of many is a prediction. A state's shares are as the DFT code divides it among the atoms, and another division would give other shares.", "zero_of_the_shifts": "The blank only adds HfO₂ to HfO₂, which should shift nothing, yet its vacuum step lies 0.26 ± 0.05 V from that of the stack with no layer, for an unknown cause. So the zero of these shifts is unsure by about that much, and those from the blank were mostly more negative than the measured ones.", "threshold_shift_of_all_cells_V": {"mean": -0.573, "standard_error": 0.06, "cells": 127, "mean_from_the_stack_with_no_layer": -0.309}, "r2SCAN": {"vacuum_step_hafnia_less_silica_eV": -0.565, "slab_gap_eV": 3.942, "highest_filled_state_shares": {"O": 0.9, "Si": 0.0, "Hf": 0.01, "La": 0.09}, "lowest_empty_state_shares": {"O": 0.61, "Si": 0.13, "Hf": 0.05, "La": 0.21}, "threshold_shift_V": -1.26, "largest_force_left_eV_per_angstrom": 0.111, "dopants": {"La": {"effective_coordination_number": 4.73, "oxygen_bond_angstrom": 2.387, "share_of_its_oxygens_on_Si": 0.3, "share_of_its_oxygens_on_Hf": 0.52}}, "Si_O_Si_bridges": 44, "oxygens_on_one_Si": 8, "O_O_bonds": 0}, "structure_from_the_learned_potentials": {"cell_angstrom": [10.5, 10.5, 30.0], "elements": "O Si O O O O O O Si Si O O O Si O O O Si O O Si O O O Si Si O Si Si Si Si O O O O O O Si Si O Si O Si O O O O O Si Si O O O Si O O O Si O O Si O Si O O Si Si O O O O O Hf O O O Hf O O O O O O O O O Hf O Hf O O O O O O O Hf O O O O O Hf O Hf O O O Hf O Hf Hf Hf O O O Hf O Hf Hf O O O Hf Hf O Hf O Hf O O Hf O O O Hf O Hf Hf Hf O Hf O O La La O La O O La La La La O O O O O O O O La O", "tags": "11000011000111110101000110110001100010001001010111000100100101010110100021211122221122221212212211122111121222221212111121122122212211111212211111111111111111111111", "positions_angstrom": [[1.046, 0.823, 13.226], [0.706, 1.371, 9.515], [7.84, 9.416, 5.909], [8.157, 5.403, 7.698], [1.144, 0.239, 6.156], [3.814, 4.537, 5.896], [10.024, 8.239, 10.316], [7.091, 0.786, 9.785], [5.002, 1.686, 6.431], [2.759, 5.348, 6.859], [5.724, 2.92, 5.685], [6.876, 6.965, 12.289], [8.033, 9.377, 13.131], [8.074, 7.768, 13.121], [6.326, 5.215, 15.092], [6.429, 8.533, 10.356], [7.448, 3.324, 9.207], [10.108, 4.101, 11.128], [1.737, 1.59, 8.278], [4.302, 7.604, 11.75], [8.158, 5.497, 6.07], [0.932, 2.723, 5.958], [3.029, 6.828, 6.277], [9.149, 4.931, 10.096], [0.146, 7.112, 11.444], [9.995, 9.21, 8.961], [0.511, 5.458, 11.421], [2.184, 0.524, 12.142], [6.322, 9.556, 6.475], [4.019, 7.942, 6.893], [8.679, 4.283, 8.748], [5.494, 5.93, 10.192], [0.983, 2.078, 15.949], [1.177, 5.092, 6.758], [6.14, 9.698, 8.093], [0.122, 8.522, 5.913], [2.982, 9.689, 12.567], [4.744, 5.787, 8.755], [5.435, 4.437, 6.14], [9.903, 0.354, 9.011], [5.752, 7.269, 11.15], [5.652, 0.36, 5.814], [0.051, 3.935, 6.535], [4.803, 0.049, 10.5], [9.838, 3.474, 7.93], [5.301, 2.606, 10.499], [8.956, 8.503, 7.949], [1.423, 0.472, 10.676], [2.963, 8.059, 12.573], [6.323, 2.192, 9.303], [4.578, 7.365, 8.329], [5.369, 8.294, 6.061], [9.338, 4.465, 5.582], [7.793, 5.858, 15.433], [8.583, 6.984, 5.67], [2.973, 9.179, 6.802], [0.278, 2.756, 10.311], [1.333, 9.26, 6.759], [5.412, 1.902, 7.976], [6.053, 1.333, 12.657], [9.041, 8.372, 6.327], [1.606, 7.7, 11.756], [1.845, 1.586, 6.658], [7.883, 7.312, 14.678], [5.596, 4.886, 7.702], [4.924, 1.364, 11.531], [6.092, 9.958, 9.682], [3.397, 1.702, 6.248], [6.894, 0.84, 18.817], [3.217, 5.222, 8.441], [0.969, 8.95, 8.316], [6.674, 5.241, 5.441], [6.485, 7.764, 24.132], [3.486, 5.807, 17.089], [10.441, 6.025, 24.506], [6.684, 2.496, 20.704], [7.97, 9.49, 18.985], [4.111, 2.47, 20.883], [2.383, 9.521, 24.553], [5.188, 9.513, 24.502], [2.702, 4.266, 22.729], [10.482, 4.277, 22.543], [9.303, 9.512, 20.916], [9.321, 7.777, 18.888], [2.384, 6.016, 24.547], [7.958, 0.767, 22.742], [6.484, 0.764, 24.129], [7.63, 9.518, 24.559], [0.282, 4.326, 20.371], [10.488, 0.768, 22.546], [4.255, 4.202, 19.067], [10.434, 2.528, 24.497], [2.707, 0.766, 22.738], [1.303, 9.364, 20.245], [5.238, 7.758, 22.544], [7.96, 7.771, 22.748], [2.86, 9.705, 18.998], [4.064, 9.506, 20.867], [1.662, 4.2, 18.748], [5.231, 4.263, 22.536], [2.378, 2.52, 24.548], [8.513, 1.468, 14.293], [5.537, 0.77, 20.431], [6.612, 6.021, 20.55], [2.883, 2.504, 19.158], [10.49, 7.782, 22.553], [9.446, 0.617, 18.986], [7.954, 4.272, 22.736], [3.822, 6.015, 23.019], [7.625, 2.518, 24.548], [9.072, 6.021, 23.032], [1.234, 4.27, 24.126], [3.014, 5.834, 19.034], [5.237, 0.76, 22.541], [2.309, 9.494, 17.044], [5.187, 6.009, 24.498], [5.379, 7.803, 20.369], [4.146, 0.746, 18.937], [10.5, 7.797, 20.492], [8.029, 6.081, 19.038], [5.183, 2.516, 24.495], [9.467, 4.408, 18.875], [4.774, 9.9, 15.552], [1.24, 7.771, 24.136], [1.234, 0.77, 24.131], [4.081, 6.049, 20.841], [3.823, 9.517, 23.025], [7.63, 6.014, 24.557], [9.067, 2.521, 23.023], [8.852, 4.753, 14.879], [10.44, 9.529, 24.517], [3.818, 2.517, 23.018], [8.92, 2.404, 17.176], [1.313, 6.266, 20.126], [6.578, 9.501, 20.574], [8.158, 2.46, 19.077], [3.449, 2.601, 17.154], [6.48, 4.265, 24.124], [0.27, 0.793, 20.454], [9.076, 9.521, 23.037], [2.708, 7.769, 22.741], [5.642, 4.213, 20.514], [1.38, 2.567, 20.668], [3.814, 7.834, 18.862], [3.323, 1.193, 15.478], [10.393, 0.377, 16.815], [9.268, 3.341, 12.26], [3.82, 7.89, 16.086], [9.382, 2.529, 20.784], [6.893, 4.148, 18.758], [10.379, 3.937, 16.565], [7.184, 3.31, 13.729], [6.92, 0.009, 15.222], [9.349, 0.817, 12.424], [8.266, 9.752, 16.974], [9.331, 6.021, 20.89], [8.037, 5.991, 17.014], [2.979, 7.495, 14.052], [1.56, 0.919, 18.79], [9.516, 7.218, 12.598], [6.71, 7.776, 18.752], [3.408, 1.627, 12.134], [5.262, 4.028, 16.859], [5.694, 2.274, 15.345]]}, "structure_after_r2SCAN": {"cell_angstrom": [10.5, 10.5, 30.0], "elements": "O Si O O O O O O Si Si O O O Si O O O Si O O Si O O O Si Si O Si Si Si Si O O O O O O Si Si O Si O Si O O O O O Si Si O O O Si O O O Si O O Si O Si O O Si Si O O O O O Hf O O O Hf O O O O O O O O O Hf O Hf O O O O O O O Hf O O O O O Hf O Hf O O O Hf O Hf Hf Hf O O O Hf O Hf Hf O O O Hf Hf O Hf O Hf O O Hf O O O Hf O Hf Hf Hf O Hf O O La La O La O O La La La La O O O O O O O O La O", "tags": "11000011000111110101000110110001100010001001010111000100100101010110100021211122221122221212212211122111121222221212111121122122212211111212211111111111111111111111", "positions_angstrom": [[1.104, 0.833, 13.26], [0.684, 1.385, 9.513], [7.84, 9.416, 5.909], [8.157, 5.403, 7.698], [1.144, 0.239, 6.156], [3.814, 4.537, 5.896], [10.004, 8.225, 10.295], [7.095, 0.795, 9.773], [5.002, 1.686, 6.431], [2.759, 5.348, 6.859], [5.724, 2.92, 5.685], [7.008, 6.948, 12.159], [7.999, 9.476, 12.804], [8.107, 7.885, 12.981], [6.139, 5.491, 14.994], [6.426, 8.534, 10.312], [7.448, 3.324, 9.207], [10.073, 4.12, 11.145], [1.737, 1.59, 8.278], [4.387, 7.592, 11.795], [8.158, 5.497, 6.07], [0.932, 2.723, 5.958], [3.029, 6.828, 6.277], [9.15, 4.95, 10.083], [0.169, 7.134, 11.421], [9.995, 9.21, 8.961], [0.465, 5.466, 11.47], [2.188, 0.519, 12.116], [6.322, 9.556, 6.475], [4.019, 7.942, 6.893], [8.679, 4.283, 8.748], [5.5, 5.924, 10.179], [0.582, 2.507, 15.793], [1.177, 5.092, 6.758], [6.14, 9.698, 8.093], [0.122, 8.522, 5.913], [2.967, 9.657, 12.418], [4.744, 5.787, 8.755], [5.435, 4.437, 6.14], [9.903, 0.354, 9.011], [5.802, 7.262, 11.117], [5.652, 0.36, 5.814], [0.051, 3.935, 6.535], [4.805, 0.068, 10.48], [9.838, 3.474, 7.93], [5.292, 2.62, 10.48], [8.956, 8.503, 7.949], [1.375, 0.49, 10.685], [2.959, 8.034, 12.46], [6.322, 2.194, 9.297], [4.578, 7.365, 8.329], [5.369, 8.294, 6.061], [9.338, 4.465, 5.582], [7.588, 6.16, 15.32], [8.583, 6.984, 5.67], [2.973, 9.179, 6.802], [0.244, 2.771, 10.31], [1.333, 9.26, 6.759], [5.412, 1.902, 7.976], [6.032, 1.348, 12.638], [9.041, 8.372, 6.327], [1.684, 7.648, 11.525], [1.845, 1.586, 6.658], [7.756, 7.609, 14.555], [5.596, 4.886, 7.702], [4.907, 1.386, 11.507], [6.095, 9.97, 9.677], [3.397, 1.702, 6.248], [6.449, 1.24, 18.686], [3.217, 5.222, 8.441], [0.969, 8.95, 8.316], [6.674, 5.241, 5.441], [6.03, 8.151, 23.968], [3.006, 6.14, 16.933], [9.987, 6.412, 24.341], [6.24, 2.907, 20.541], [7.501, 9.873, 18.812], [3.666, 2.847, 20.72], [1.929, 9.908, 24.388], [4.734, 9.9, 24.338], [2.247, 4.653, 22.564], [10.028, 4.664, 22.378], [8.852, 9.916, 20.753], [8.864, 8.186, 18.744], [1.929, 6.402, 24.382], [7.503, 1.154, 22.577], [6.029, 1.151, 23.964], [7.175, 9.905, 24.394], [-0.155, 4.71, 20.244], [10.034, 1.155, 22.381], [3.812, 4.585, 18.906], [9.979, 2.916, 24.332], [2.253, 1.153, 22.573], [0.843, 9.745, 20.076], [4.784, 8.145, 22.38], [7.506, 8.158, 22.584], [2.407, 10.105, 18.857], [3.601, 9.893, 20.69], [1.218, 4.579, 18.596], [4.776, 4.65, 22.372], [1.923, 2.907, 24.383], [8.435, 1.434, 14.355], [5.093, 1.165, 20.266], [6.169, 6.411, 20.409], [2.443, 2.88, 19.01], [10.036, 8.169, 22.388], [8.981, 1.0, 18.79], [7.5, 4.659, 22.571], [3.367, 6.402, 22.855], [7.17, 2.904, 24.383], [8.618, 6.408, 22.868], [0.779, 4.657, 23.961], [2.564, 6.207, 18.888], [4.782, 1.147, 22.377], [1.921, 9.943, 16.852], [4.732, 6.396, 24.333], [4.928, 8.179, 20.197], [3.712, 1.126, 18.761], [10.049, 8.196, 20.337], [7.609, 6.463, 18.907], [4.728, 2.903, 24.33], [9.027, 4.759, 18.776], [4.345, 10.144, 15.284], [0.785, 8.158, 23.971], [0.78, 1.157, 23.966], [3.628, 6.432, 20.678], [3.369, 9.904, 22.86], [7.175, 6.401, 24.392], [8.613, 2.908, 22.858], [8.67, 5.083, 14.744], [9.985, 9.916, 24.352], [3.364, 2.904, 22.854], [8.495, 2.864, 17.005], [0.849, 6.654, 19.945], [6.112, 9.869, 20.39], [7.713, 2.858, 18.916], [3.022, 2.992, 16.998], [6.025, 4.652, 23.96], [-0.201, 1.173, 20.276], [8.622, 9.908, 22.872], [2.254, 8.156, 22.576], [5.198, 4.612, 20.35], [0.93, 2.957, 20.514], [3.34, 8.21, 18.686], [2.815, 1.432, 15.445], [9.747, 0.874, 16.534], [9.204, 3.37, 12.255], [3.316, 8.23, 15.995], [8.928, 2.888, 20.628], [6.448, 4.565, 18.572], [10.121, 4.401, 16.539], [7.076, 3.44, 13.87], [6.489, 0.065, 14.861], [9.338, 0.935, 12.442], [7.701, 10.112, 16.8], [8.877, 6.418, 20.727], [7.869, 6.341, 16.883], [2.8, 7.478, 13.93], [1.128, 1.303, 18.653], [9.622, 7.356, 12.645], [6.253, 8.117, 18.577], [3.39, 1.635, 12.087], [4.819, 4.369, 16.674], [5.485, 2.567, 15.227]]}, "run_times": ["melt and quench of 2 cells with the learned potential PET-MAD, 64 runs (164 atoms): 2,375 to 5,383 s each on 4 vCPUs (AMD EPYC, Intel Xeon).", "r²SCAN relaxation, 128 runs (164 atoms): 133 to 978 s each on 16 vCPUs (AMD EPYC, Intel Xeon).", "HSE06 single point, 4 runs (164 atoms): 462 to 799 s each on 16 vCPUs (AMD EPYC, Intel Xeon)."]}